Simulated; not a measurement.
{"formula": "AuBi2Te", "space_group": "R-3m", "property": "Bader charges", "method": {"name": "r²SCAN+rVV10, with Bader's analysis of the density", "program": "our DFT code", "known_error": "In our tests on over 100 crystals, our DFT code's and VASP's mean charges of an element differed by 0.01 e in the median, and by about 0.3 e at most, in perchlorates, where our DFT code's match a calculation with all the electrons."}, "notes": ["A Bader charge is not an oxidation state: in a salt it's usually smaller, and in an alloy it also counts how the atoms share the space.", "Our own script averages the atoms' charges, and gives any maximum of the density on a bond between two like atoms of a non-metal or metalloid to those atoms.", "Electrons between the atoms, as in an electride, count as an atom's unless the density has a maximum there.", "The values leave out spin–orbit coupling."], "structure": {"cell": {"a": 4.259, "c": 21.869}, "sites": [["Au", "3a", 0, 0, 0], ["Bi", "6c", 0, 0, 0.2634], ["Te", "3b", 0, 0, 0.5]], "relaxed_in": "r²SCAN+rVV10", "starting_structure": "a calculated one from the Alexandria database"}, "values": {"mean_charges_e": {"Au": -0.73, "Bi": 0.59, "Te": -0.44}, "mean_basin_volumes_Å3": {"Au": 26.0, "Bi": 26.6, "Te": 35.2}}, "ground_state": {"method": "r²SCAN+rVV10", "program": "our DFT code", "energy_above_hull_meV_per_atom": 59, "magnetic_order": "none"}, "run_times": {"this_property": ["Our DFT code, r²SCAN+rVV10 single point with Bader charges (4 atoms, 2,048 k-points): 25 s on 4 vCPUs (AMD EPYC)."]}}